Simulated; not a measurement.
{"formula": "Cs3WCl2F6", "space_group": "C2/m", "property": "electric field gradients and quadrupole couplings", "method": {"name": "r²SCAN+U (U = 3 eV on W)", "program": "dft", "known_error": "In our tests on 74 crystals, none a known magnet or with a U, 83 quadrupole couplings lay typically 10% from the measured ones, but small ones can be far off, and in four salts with nearly degenerate d orbitals Fe's Mössbauer splittings were mostly 1.6 to 3 times too large."}, "notes": ["The gradients are for atoms at rest. Vzz is the tensor's principal value of largest size. A coupling is the size of eQVzz/h, for the isotope's tabulated quadrupole moment Q (Stone, IAEA, INDC(NDS)-0833, 2021). A site's number counts its element's sites in the structure's order.", "Spin–orbit coupling is left out, which can move the gradients at and beside W. In our tests it moved some heavy elements' by next to nothing, and Bi's in Bi₂Se₃ by over half.", "We haven't compared a gradient at W with measurement, so the known error doesn't cover it.", "The gradients are those of the magnetic state, whose order, uneven filling of the orbitals or slight distortion can give a site a gradient or an asymmetry that the structure's symmetry forbids. Where it makes a site's atoms differ, the largest is given. An NQR line leaves out the hyperfine field of that order, which would split it.", "The remaining notes are on the crystal's structure and ground state.", "The gap in r²SCAN+U may be too narrow, but a U on Mo or W can also open a gap in a crystal that is really a metal.", "The magnetic orders were compared without spin–orbit coupling, which is strong on W, and can change which is lowest.", "r²SCAN+U can choose the wrong magnetic order, or give one to a crystal that really has none.", "A U can give moments to a compound with one d electron that really has none, as it does the metal SrVO₃, and VO₂, whose ions really pair."], "caution": "The crystal's structure or ground state is in some doubt; see the notes after the results.", "structure": {"cell": {"a": 16.821, "b": 8.341, "c": 5.092, "beta": 90.69}, "sites": [["Cs", "2a", 0, 0, 0], ["Cs", "4f", 0.25, 0.25, 0.5], ["W", "2d", 0, 0.5, 0.5], ["Cl", "4i", 0.1956, 0, 0.9935], ["F", "4i", 0.3939, 0, 0.364], ["F", "8j", 0.035, 0.3316, 0.2772]], "relaxed_in": "r²SCAN+U (U = 3 eV on W)", "starting_structure": "a calculated one from the Alexandria database"}, "values": {"sites": {"Cs1": {"Vzz_1e21_V_per_m2": 15.0, "asymmetry": 0.66, "isotope": "133Cs", "quadrupole_coupling_size_MHz": 1.25, "highest_NQR_line_MHz": 0.255}, "Cs2": {"Vzz_1e21_V_per_m2": -9.46, "asymmetry": 0.8, "isotope": "133Cs", "quadrupole_coupling_size_MHz": 0.785, "highest_NQR_line_MHz": 0.157}, "W": {"Vzz_1e21_V_per_m2": -22.7, "asymmetry": 0.0}, "Cl": {"Vzz_1e21_V_per_m2": 1.18, "asymmetry": 0.08, "Vzz_axis": "along c", "isotope": "35Cl", "quadrupole_coupling_size_MHz": 2.33, "highest_NQR_line_MHz": 1.17}, "F1": {"Vzz_1e21_V_per_m2": 7.45, "asymmetry": 0.55}, "F2": {"Vzz_1e21_V_per_m2": 7.48, "asymmetry": 0.51}}}, "ground_state": {"method": "r²SCAN+U", "program": "dft", "energy_above_hull_meV_per_atom": 52, "magnetic_order": "ferromagnetic", "kind_of_order_is_decided_in_this_method": false}, "notes_on_the_results": {"notes": ["By Löwdin's projections, Cl's p orbital along the axis of Vzz holds 1.82 electrons, and the two across it 1.85 each on average. These counts move charge from anions to cations, so they compare only between sites with like neighbours, and to about 0.03 electron. In our tests an imbalance of under 0.2 electron followed the gradient poorly.", "The remaining notes are on the crystal's structure and ground state.", "The magnetic order is undecided, since the lowest states are too close to rank with confidence.", "The electrons with a U may settle in several states, and this is the lowest that a search found in this cell."]}, "run_times": {"this_property": ["r²SCAN+U single point with electric field gradients (12 atoms, 120 k-points, spin-polarised): 29 s on 16 vCPUs (Intel Xeon).", "r²SCAN+U single point (12 atoms, 120 k-points, spin-polarised): 18 s on 16 vCPUs (AMD EPYC).", "Together these used 13 vCPU-minutes."]}}